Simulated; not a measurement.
{"formula": "La5Ir2Sn", "space_group": "I4/mcm", "property": "electric field gradients and quadrupole couplings", "method": {"name": "r²SCAN", "program": "dft", "known_error": "These runs use the DFT code's usual PAW data, as the ground state did."}, "notes": ["The gradients are for atoms at rest. Vzz is the tensor's principal value of largest size. A coupling is the size of eQVzz/h, for the isotope's tabulated quadrupole moment Q (Stone, IAEA, INDC(NDS)-0833, 2021). A site's number counts its element's sites in the structure's order.", "Spin–orbit coupling is left out, which can move the gradients at and beside Ir and Sn. In our tests it moved some heavy elements' by next to nothing, and Bi's in Bi₂Se₃ by over half.", "The gradients are those of the magnetic state, whose order, uneven filling of the orbitals or slight distortion can give a site a gradient or an asymmetry that the structure's symmetry forbids. Where it makes a site's atoms differ, the largest is given. An NQR line leaves out the hyperfine field of that order, which would split it."], "caution": "Some of these results are doubtful; see the notes after them.", "values": {"sites": {"La1": {"Vzz_1e21_V_per_m2": 0.79, "asymmetry": 0.0, "isotope": "139La", "quadrupole_coupling_size_MHz": 3.95, "highest_NQR_line_MHz": 0.847}, "La2": {"Vzz_1e21_V_per_m2": 6.9, "asymmetry": 0.46, "isotope": "139La", "quadrupole_coupling_size_MHz": 34.4, "highest_NQR_line_MHz": 7.2}, "Ir": {"Vzz_1e21_V_per_m2": -7.3, "asymmetry": 0.83, "Vzz_axis": "at right angles to c (towards a neighbouring Ir)", "isotope": "191Ir", "quadrupole_coupling_size_MHz": 144, "highest_NQR_line_MHz": 79.8}, "Sn": {"Vzz_1e21_V_per_m2": -3.6, "asymmetry": 0.0}}}, "structure": {"cell": {"a": 8.134, "c": 14.198}, "sites": [["La", "4c", 0, 0, 0], ["La", "16l", 0.1605, 0.6605, 0.1322], ["Ir", "8h", 0.3586, 0.8586, 0], ["Sn", "4a", 0, 0, 0.25]], "relaxed_in": "r²SCAN", "starting_structure": "a calculated one from the Alexandria database"}, "ground_state": {"method": "r²SCAN", "program": "dft", "energy_above_hull_meV_per_atom": 6, "magnetic_order": "ferromagnetic", "kind_of_order_is_decided_in_this_method": false}, "notes_on_the_results": {"notes": ["By Löwdin's projections in the DFT code, Ir's d orbitals hold 8.06 electrons, and dxy + dx²−y² − (dxz + dyz)/2 − dz² is +0.06, with z along the axis of Vzz. These counts move charge from anions to cations, so they compare only between sites with like neighbours, and to about 0.03 electron. A positive imbalance makes Vzz more positive, but uneven p orbitals, which aren't counted, often outweigh it.", "The gradient at Ir is less sure than the known error says.", "At La1, La2 and Sn, a coarser mesh of k-points may change the gradient by up to a quarter, or by 0.04 × 10²¹ V/m² where it is small.", "Where the asymmetry is near 1, Vzz's sign and axis say little.", "The remaining notes are on the crystal's structure and ground state.", "DFT often gives a metal weak moments that the real one lacks, so this one's may not be real."]}, "run_times": {"this_property": ["r²SCAN single point with electric field gradients (16 atoms, 432 k-points, spin-polarised): 2.7 min on 16 vCPUs (AMD EPYC).", "r²SCAN single point with electric field gradients on a coarser k-mesh as a check (16 atoms, 200 k-points, spin-polarised): 5.7 min on 4 vCPUs (Intel Xeon).", "r²SCAN single point (16 atoms, 200 k-points, spin-polarised): 30 s on 16 vCPUs (AMD EPYC).", "Together these used 75 vCPU-minutes."]}}